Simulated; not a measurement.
{"material": "amorphous In₀.₇Si₀.₃O₁N₀.₄₃ on Ge", "family": "amorphous insulators on silicon, germanium and other cubic channels", "design": {"channel": "Ge", "host": "In", "guest": "Si", "share": 0.3, "nitrogen": 0.3}, "what": "one cell of amorphous In₀.₇Si₀.₃O₁N₀.₄₃", "formula": "In35N21O51Si15", "method": "Quenched from the melt with the learned potential PET-MAD, which also gave the vibrations, and relaxed with its cell in r²SCAN (our DFT code). The gap with vibrations is from one snapshot, so its difference from the gap at rest is noisy. A gap is at Γ. It passes over one filled level for every 20 anions, and up to as many empty ones that are spread over fewer than ten atoms. The optical permittivity is from r²SCAN in VASP.", "check_against_measurements": {"summary": "This method failed its check, against internal photoemission from one group on 12 channels and photoemission from seven groups on silicon. Between channels, a change in the insulator's conduction edge over the channel's valence edge was 0.68 eV off (root mean square), where 0.5 was allowed and predicting no change gives 0.70. A change of insulator was 0.69 eV off for electrons, against 0.64, and 0.87 for holes, against 0.92. Without silica, both were about twice as far off as predicting no change. Against internal photoemission, the conduction edges of insulators other than silica lay 0.5 eV too low on silicon, on average, and 0.5 eV too high on germanium. Barriers for holes were 0.7 eV too high on average, and Al₂O₃'s and HfO₂'s on silicon 0.9 to 2.3 eV too high. Nine of the alloy channels weren't compared, SiGe among them. The channel's gap, which the barrier for electrons subtracts, is unchecked, as are the density, the permittivity and the bonds.", "properties": {}}, "caveats": ["By our own rule, a cell is partly crystallised if its cations' strongest Bragg peak is over half a perfect crystal's. Glassy ones have 0.15 to 0.4 of it, and some lie between.", "The hybrid's gaps of these glasses can miss those of real films by about 2 eV either way. Silica's is 9.9 eV against a measured 8.9 (Afanas'ev and Stesmans, 2000)."], "quench_ps": 14.4, "partly_crystallised": false, "density_g_cm3": 5.483, "optical_permittivity_zz": 4.337, "gap_ev": {"r2scan": 1.297, "hse06": 2.149, "dielectric_dependent_pbe0": 2.713, "dielectric_dependent_pbe0_with_vibrations": 2.68}, "cations": {"In": {"anions_around": 5.057, "median_bond_angstrom": 2.179}, "Si": {"anions_around": 4.0, "median_bond_angstrom": 1.664}}, "largest_force_left_ev_angstrom": 0.032, "structure_from_learned_potential": {"lattice_angstrom": [[11.912, 0.0, 0.0], [0.0, 11.912, 0.0], [0.0, 0.0, 11.912]], "sites_fractional": [["O", 0.0649, 0.6564, 0.3917], ["Si", 0.5393, 0.4148, 0.7873], ["O", 0.4057, 0.7982, 0.9208], ["Si", 0.1997, 0.1689, 0.5537], ["Si", 0.9425, 0.728, 0.7347], ["In", 0.956, 0.2926, 0.5088], ["In", 0.4488, 0.1561, 0.7163], ["O", 0.0899, 0.5041, 0.9664], ["N", 0.7892, 0.6165, 0.3121], ["O", 0.6187, 0.8734, 0.8926], ["In", 0.3645, 0.8445, 0.7448], ["In", 0.5447, 0.9342, 0.4817], ["Si", 0.2551, 0.5538, 0.1809], ["In", 0.0878, 0.3504, 0.0616], ["O", 0.2122, 0.4135, 0.7623], ["O", 0.7743, 0.2008, 0.7457], ["In", 0.0282, 0.5564, 0.5299], ["O", 0.9626, 0.4081, 0.3732], ["In", 0.3816, 0.7012, 0.5185], ["O", 0.2916, 0.6734, 0.674], ["O", 0.5343, 0.344, 0.4805], ["In", 0.4245, 0.4544, 0.3604], ["In", 0.2113, 0.2369, 0.8383], ["Si", 0.6014, 0.9782, 0.8094], ["In", 0.4424, 0.1893, 0.4469], ["In", 0.6359, 0.1286, 0.2489], ["In", 0.5143, 0.5514, 0.042], ["Si", 0.4393, 0.7019, 0.2629], ["O", 0.381, 0.7883, 0.1714], ["O", 0.0725, 0.1873, 0.14], ["O", 0.1813, 0.4713, 0.502], ["O", 0.8494, 0.8704, 0.3112], ["In", 0.071, 0.9619, 0.643], ["O", 0.719, 0.8605, 0.1406], ["O", 0.3464, 0.1381, 0.8529], ["N", 0.596, 0.1116, 0.8635], ["O", 0.4716, 0.9743, 0.7675], ["In", 0.7086, 0.6864, 0.1597], ["O", 0.9377, 0.8363, 0.6495], ["N", 0.6417, 0.4413, 0.0669], ["N", 0.0536, 0.6392, 0.6982], ["O", 0.5806, 0.7141, 0.0262], ["In", 0.2756, 0.4952, 0.9085], ["In", 0.7611, 0.8309, 0.6176], ["In", 0.9353, 0.7146, 0.2963], ["In", 0.8997, 0.1593, 0.1265], ["N", 0.8002, 0.0737, 0.2489], ["Si", 0.5957, 0.344, 0.1561], ["O", 0.9494, 0.4139, 0.6361], ["O", 0.9516, 0.743, 0.1025], ["N", 0.5094, 0.0465, 0.3434], ["O", 0.7337, 0.9625, 0.4991], ["O", 0.3369, 0.5678, 0.0632], ["O", 0.5456, 0.6298, 0.2203], ["In", 0.8323, 0.4445, 0.2537], ["O", 0.9057, 0.3426, 0.1179], ["In", 0.9525, 0.6188, 0.9797], ["In", 0.7923, 0.4156, 0.9897], ["Si", 0.1967, 0.9556, 0.4299], ["O", 0.338, 0.2962, 0.3481], ["N", 0.4307, 0.5268, 0.5293], ["O", 0.4421, 0.3382, 0.7305], ["N", 0.1424, 0.8884, 0.0458], ["O", 0.4722, 0.4036, 0.1971], ["O", 0.6477, 0.5205, 0.4562], ["In", 0.1532, 0.3643, 0.3605], ["O", 0.9795, 0.012, 0.7928], ["O", 0.2664, 0.0554, 0.5017], ["N", 0.8719, 0.4985, 0.8572], ["N", 0.9301, 0.9691, 0.1038], ["O", 0.8324, 0.5624, 0.0982], ["O", 0.9682, 0.7611, 0.8664], ["In", 0.4034, 0.9726, 0.2214], ["O", 0.4693, 0.8256, 0.6012], ["N", 0.2374, 0.9513, 0.2926], ["N", 0.201, 0.4215, 0.198], ["In", 0.9299, 0.1702, 0.8286], ["In", 0.3371, 0.2845, 0.1599], ["O", 0.6887, 0.7347, 0.4952], ["O", 0.6301, 0.3343, 0.8568], ["In", 0.8931, 0.0119, 0.4132], ["O", 0.0543, 0.8408, 0.2525], ["O", 0.7955, 0.214, 0.9557], ["N", 0.5599, 0.2127, 0.1147], ["O", 0.8458, 0.5803, 0.5315], ["Si", 0.742, 0.6194, 0.4491], ["In", 0.7094, 0.113, 0.5995], ["In", 0.2674, 0.7553, 0.0279], ["O", 0.267, 0.335, 0.9888], ["Si", 0.5625, 0.4621, 0.5461], ["In", 0.072, 0.9057, 0.8887], ["In", 0.0304, 0.4387, 0.7973], ["In", 0.1716, 0.0464, 0.1553], ["N", 0.1113, 0.2295, 0.4635], ["N", 0.5365, 0.1058, 0.5745], ["N", 0.0586, 0.9723, 0.4691], ["Si", 0.1775, 0.7032, 0.7442], ["In", 0.3085, 0.4233, 0.6148], ["O", 0.1708, 0.6594, 0.1545], ["N", 0.6182, 0.469, 0.6783], ["In", 0.7896, 0.5131, 0.6981], ["N", 0.1789, 0.8522, 0.75], ["N", 0.3316, 0.1121, 0.1193], ["O", 0.3146, 0.2427, 0.5839], ["O", 0.8101, 0.6915, 0.7258], ["O", 0.2423, 0.8278, 0.4748], ["In", 0.4636, 0.1148, 0.996], ["Si", 0.5266, 0.8329, 0.9848], ["O", 0.4999, 0.9441, 0.0615], ["O", 0.7008, 0.9658, 0.7174], ["O", 0.6905, 0.3271, 0.258], ["Si", 0.6936, 0.2122, 0.8603], ["O", 0.4645, 0.7762, 0.3746], ["O", 0.1455, 0.1352, 0.6763], ["In", 0.1953, 0.7552, 0.3145], ["Si", 0.8172, 0.9368, 0.193], ["Si", 0.0205, 0.8599, 0.1217], ["O", 0.4678, 0.4988, 0.8724], ["O", 0.8504, 0.1587, 0.5104], ["O", 0.2139, 0.6649, 0.8744], ["N", 0.3335, 0.604, 0.2943], ["N", 0.0484, 0.278, 0.887]]}, "structure_after_r2scan": {"lattice_angstrom": [[11.904, 0.243, -0.044], [0.243, 11.721, 0.037], [-0.044, 0.037, 12.052]], "sites_fractional": [["O", 0.0633, 0.6558, 0.3889], ["Si", 0.5391, 0.4187, 0.7853], ["O", 0.4053, 0.797, 0.9191], ["Si", 0.2043, 0.1702, 0.5547], ["Si", 0.9455, 0.7305, 0.7376], ["In", 0.9561, 0.2949, 0.5093], ["In", 0.45, 0.1567, 0.7163], ["O", 0.0866, 0.5059, 0.9671], ["N", 0.7854, 0.619, 0.3123], ["O", 0.6202, 0.8673, 0.8922], ["In", 0.3665, 0.8439, 0.7443], ["In", 0.5516, 0.925, 0.4832], ["Si", 0.2528, 0.552, 0.1795], ["In", 0.0862, 0.349, 0.0607], ["O", 0.2125, 0.4115, 0.7632], ["O", 0.7702, 0.2006, 0.746], ["In", 0.0253, 0.563, 0.5318], ["O", 0.9585, 0.4097, 0.3722], ["In", 0.38, 0.7012, 0.518], ["O", 0.292, 0.6611, 0.6726], ["O", 0.5461, 0.3415, 0.4803], ["In", 0.4283, 0.4513, 0.3599], ["In", 0.2094, 0.234, 0.8381], ["Si", 0.6038, 0.9745, 0.8087], ["In", 0.4459, 0.1869, 0.4505], ["In", 0.6362, 0.1251, 0.2572], ["In", 0.5124, 0.55, 0.0413], ["Si", 0.4353, 0.6985, 0.2618], ["O", 0.38, 0.787, 0.1679], ["O", 0.07, 0.1833, 0.1365], ["O", 0.1784, 0.4741, 0.504], ["O", 0.8503, 0.8686, 0.3127], ["In", 0.0727, 0.9635, 0.6397], ["O", 0.7111, 0.868, 0.1505], ["O", 0.3519, 0.1407, 0.8544], ["N", 0.5971, 0.1095, 0.8638], ["O", 0.4738, 0.9716, 0.7667], ["In", 0.7016, 0.6902, 0.1637], ["O", 0.9424, 0.8371, 0.6489], ["N", 0.642, 0.4369, 0.0691], ["N", 0.0563, 0.6359, 0.7032], ["O", 0.5813, 0.7109, 0.0273], ["In", 0.2754, 0.4901, 0.9099], ["In", 0.7668, 0.8309, 0.6139], ["In", 0.9349, 0.7104, 0.2878], ["In", 0.8969, 0.158, 0.1246], ["N", 0.8045, 0.077, 0.2541], ["Si", 0.5961, 0.339, 0.1564], ["O", 0.9461, 0.4183, 0.637], ["O", 0.9532, 0.7418, 0.1029], ["N", 0.5127, 0.0401, 0.347], ["O", 0.7418, 0.9661, 0.4992], ["O", 0.3351, 0.5636, 0.0638], ["O", 0.5435, 0.6242, 0.2199], ["In", 0.8253, 0.4432, 0.2532], ["O", 0.903, 0.3428, 0.1178], ["In", 0.9433, 0.621, 0.9789], ["In", 0.7903, 0.4167, 0.9887], ["Si", 0.1994, 0.9562, 0.4299], ["O", 0.3415, 0.2961, 0.3508], ["N", 0.4305, 0.5247, 0.5251], ["O", 0.4449, 0.3426, 0.7268], ["N", 0.1389, 0.891, 0.0432], ["O", 0.4707, 0.3989, 0.1968], ["O", 0.6504, 0.5259, 0.4614], ["In", 0.1517, 0.3695, 0.3622], ["O", 0.9817, 0.0171, 0.787], ["O", 0.2703, 0.0527, 0.5017], ["N", 0.8673, 0.5003, 0.8581], ["N", 0.919, 0.9689, 0.0996], ["O", 0.8255, 0.5671, 0.0978], ["O", 0.9694, 0.7651, 0.8669], ["In", 0.408, 0.9686, 0.225], ["O", 0.4665, 0.8229, 0.6011], ["N", 0.2408, 0.9487, 0.2946], ["N", 0.1976, 0.4203, 0.1982], ["In", 0.9289, 0.1778, 0.8252], ["In", 0.3353, 0.2833, 0.1638], ["O", 0.6791, 0.747, 0.4907], ["O", 0.6286, 0.3363, 0.8585], ["In", 0.8957, 0.0141, 0.4117], ["O", 0.0531, 0.8461, 0.2476], ["O", 0.7961, 0.2121, 0.954], ["N", 0.5656, 0.2056, 0.1157], ["O", 0.8438, 0.5969, 0.5323], ["Si", 0.7384, 0.6276, 0.4469], ["In", 0.7106, 0.1152, 0.599], ["In", 0.2675, 0.7544, 0.0277], ["O", 0.2657, 0.3309, 0.9911], ["Si", 0.5653, 0.4624, 0.5456], ["In", 0.0741, 0.9074, 0.8847], ["In", 0.031, 0.4455, 0.7973], ["In", 0.1762, 0.0425, 0.1535], ["N", 0.114, 0.2328, 0.4643], ["N", 0.5384, 0.1006, 0.5768], ["N", 0.0613, 0.9746, 0.4679], ["Si", 0.1818, 0.6991, 0.7448], ["In", 0.3081, 0.4301, 0.6169], ["O", 0.1692, 0.6622, 0.1529], ["N", 0.6179, 0.4726, 0.6784], ["In", 0.7884, 0.517, 0.6975], ["N", 0.1818, 0.8503, 0.7477], ["N", 0.3347, 0.1099, 0.1221], ["O", 0.3174, 0.2432, 0.5849], ["O", 0.8138, 0.6956, 0.7279], ["O", 0.2409, 0.8229, 0.4751], ["In", 0.4664, 0.1147, 0.9982], ["Si", 0.5257, 0.8312, 0.9812], ["O", 0.4978, 0.941, 0.059], ["O", 0.7022, 0.9623, 0.7173], ["O", 0.6883, 0.3241, 0.2606], ["Si", 0.6926, 0.2102, 0.8608], ["O", 0.4595, 0.773, 0.3715], ["O", 0.152, 0.1341, 0.6752], ["In", 0.192, 0.7549, 0.3144], ["Si", 0.8149, 0.9385, 0.1966], ["Si", 0.0176, 0.8618, 0.1182], ["O", 0.4656, 0.5022, 0.8713], ["O", 0.8533, 0.1615, 0.5162], ["O", 0.218, 0.6632, 0.8746], ["N", 0.3307, 0.6019, 0.2918], ["N", 0.0473, 0.28, 0.8863]]}, "run_times": ["r²SCAN and HSE06 on the channel's crystal in our DFT code (8 atoms): 44 s on 16 vCPUs (Intel Xeon).", "melt, quench and vibrations of the glass with PET-MAD, 6 runs (122 atoms): 1,439 to 3,955 s each on 4 vCPUs (AMD EPYC, Intel Xeon).", "r²SCAN relaxation of the glass in our DFT code, 6 runs (122 atoms): 338 to 1,231 s each on 16 vCPUs (Intel Xeon).", "levels of the glass in our DFT code, once with HSE06 and twice with dielectric-dependent PBE0, 5 runs (122 atoms): 363 to 895 s each on 16 vCPUs (AMD EPYC, Intel Xeon).", "melt and quench of the insulator on the channel with PET-MAD, 10 runs (248 atoms): 619 to 1,505 s each on 16 vCPUs (AMD EPYC, Intel Xeon).", "r²SCAN relaxation of the stack in our DFT code, 10 runs (248 atoms): 288 to 809 s each on 16 vCPUs (AMD EPYC, Intel Xeon)."]}